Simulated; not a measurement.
{"formula": "MoNiIr", "space_group": "P2_1/m", "property": "Bader charges", "method": {"name": "r²SCAN, with Bader's analysis of the density", "program": "our DFT code", "known_error": "In our tests on over 100 crystals, our DFT code's and VASP's mean charges of an element differed by 0.01 e in the median, and by about 0.3 e at most, in perchlorates, where our DFT code's match a calculation with all the electrons."}, "notes": ["A Bader charge is not an oxidation state: in a salt it's usually smaller, and in an alloy it also counts how the atoms share the space.", "Our own script averages the atoms' charges, and gives any maximum of the density on a bond between two like atoms of a non-metal or metalloid to those atoms.", "Electrons between the atoms, as in an electride, count as an atom's unless the density has a maximum there.", "The values leave out spin–orbit coupling."], "values": {"mean_charges_e": {"Mo": 0.86, "Ni": -0.09, "Ir": -0.77}, "mean_basin_volumes_Å3": {"Mo": 12.7, "Ni": 10.8, "Ir": 16.6}}, "structure": {"cell": {"a": 4.612, "b": 4.313, "c": 4.645, "beta": 119.61}, "sites": [["Mo", "2e", 0.1834, 0.25, 0.1845], ["Ni", "2e", 0.8444, 0.25, 0.4976], ["Ir", "2e", 0.4916, 0.25, 0.8246]], "relaxed_in": "r²SCAN", "starting_structure": "a calculated one from the Alexandria database"}, "ground_state": {"method": "r²SCAN", "program": "our DFT code", "energy_above_hull_meV_per_atom": 17, "magnetic_order": "none"}, "run_times": {"this_property": ["Our DFT code, r²SCAN single point with Bader charges (6 atoms, 1,080 k-points): 46 s on 4 vCPUs (AMD EPYC)."]}}